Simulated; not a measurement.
{"formula": "GeO2", "crystal": "rutile GeO2", "space_group": "P4_2/mnm", "property": "how much a point defect lowers the lattice thermal conductivity", "of": {"defect": "B between the atoms", "charge": 3, "unpaired_electrons": 0, "masses_amu": {"B": 10.8}, "1e20_per_cm3_as_percent_of_the_atoms": 0.094}, "series": ["Defects between the atoms in rutile GeO2, at a charge of +3, as scatterers of heat", "B between the atoms in rutile GeO2, at each charge, as a scatterer of heat", "B between the atoms in different crystals, at a charge of +3, as a scatterer of heat"], "method": {"programs": "VASP 6.6.1 for the forces, phono3py 4.13 for three-phonon scattering and the Boltzmann equation, FourPhonon 1.3 for four-phonon scattering, and our own scripts for the sum over the three lowest branches, isotope scattering (by Tamura's formula), relaxations, force constants and T-matrix", "steps": ["The defect's spin and starting structure were taken from a separate search of ours in VASP, among several structures. By that search's energies in r²SCAN, set against HSE06's band edges, this is its stable charge for Fermi levels from 0 to 3.26 eV above the valence-band top, in a gap of 3.76 eV.", "It was relaxed in r²SCAN in supercells of 72 and 192 sites, and from r²SCAN's structure in HSE06 and in PBEsol in 72, each at that method's own lattice constants, in a uniform background charge. Its distances and stretching constants are given for the large supercell in r²SCAN, and for the small one in the other two.", "In each of those, force constants were calculated for the guest and its first neighbours, and for any far-moved or spin-bearing atoms and their neighbours, by moves of ±0.02 Å, with symmetry used for equivalent atoms. In r²SCAN's small supercell that was done for the nearest 21 atoms, out to about the second neighbours, and every method takes the outer ones' part from there. HSE06 and PBEsol take the change from the small supercell to the large one from r²SCAN. Further out, to about 8 Å, the change in the force constants comes from the defect's strain and the pure crystal's third-order constants.", "Each phonon's rate of scattering is the T-matrix's, which holds to all orders for one defect in an endless crystal (after Mingo and others, 2010). It's averaged over the defect's orientations, multiplied by the concentration, and added to the phonon's other rates. A rate that is given for a frequency is a weighted mean over the phonons within about 12% of it, each scaled to it as the fourth power (or within about 20% and as the square, for the pure crystal's). So near a sharp resonance it can be far from the rate at that very frequency. Mass and bonds interfere, so their separate parts don't add up to the whole. A resonance here is a frequency at which one scattering channel's phase shift rises through an odd multiple of π/2, where that channel scatters as strongly as it can. It may be sharp or very broad, and is counted only if the shift goes on by at least 0.1π before it falls back. The shifts are found with the crystal's spectrum smoothed over about 0.2% of its highest frequency, so a resonance that needs a sharper feature of that spectrum, such as a flat band's edge, isn't counted. In 200 tests on coarser grids of frequencies and wavevectors, 96% gave the same result within 3%. In the others the lowest resonance moved by up to 60%, or was found on only one grid.", "The pure crystal was relaxed in each method, at 0 K and with no thermal expansion. HSE06's was relaxed in r²SCAN with the hybrid's change in the forces and stress added, as found in a supercell of 72 atoms.", "Its harmonic force constants come from moving each atom by ±0.02 Å, in r²SCAN in a supercell of 192 atoms. HSE06's and PBEsol's are those, plus the method's own difference from r²SCAN in 72 atoms. Each supercell has one k-point, away from Γ, and a cutoff of 420 eV. The host's Ge has its d shell in the PAW core. The dipoles' long-range part has VASP's Born charges in PBEsol, and the electronic permittivity in r²SCAN from our DFT code. It's multiplied by 1.07 in HSE06 and 0.89 in PBEsol, as fitted to their distant force constants.", "Its third- and fourth-order constants were fitted to the forces in small, randomly shaken supercells, in r²SCAN and in PBEsol. HSE06 has no fit of its own. It takes r²SCAN's, with the third order multiplied by 0.98, the ratio of the two methods' cubic forces in one shaken supercell.", "The conductivity is the lattice's alone, with three-phonon, four-phonon and natural isotope scattering, and is a mean over directions unless one is named. Relaxation times were summed over a mesh of 5,625 wavevectors, except in the three lowest branches, which our own script summed over 6,000 distinct ones that crowd towards Γ. There the three- and four-phonon rates are interpolated, with the three-phonon ones near Γ calculated on meshes two and four times as fine. For longer waves than were calculated, both are taken to fall as the square of the frequency. What the full solution of the Boltzmann equation adds to the relaxation times' result was taken from a mesh of 1,053 wavevectors, and the tunnelling between branches was added."], "known_error": "This method missed our pass mark against measurements at 300 K. For 11 impurities that give few free carriers, r²SCAN's added thermal resistivity is typically off by a factor of 1.6, either way, where the mark was 1.5. The worst three are off by 2.5 to 3, and the conductivity itself typically by 22%. Of 21 pairs of their samples that differ clearly, 15 are in the right order. A twelfth impurity gave no result. No oxide or interstitial is in that check. It's much worse for dopants that give free carriers. For five in Si, 3C-SiC and GaN, the measured added resistivity is typically four times r²SCAN's, and can be far more, probably because the carriers' own scattering is left out. So these values aren't those of a crystal with that many free carriers. The change in the force constants is cut off beyond the nearest atoms, in every method alike. Against r²SCAN's own forces for a frozen sound wave, on ten dopants, that put the bonds' part of the scattering off by about 10% in the middle of the acoustic band, and by a typical factor of 1.5 (2.7 at worst) at the lowest frequencies tested, either way. Against published calculations of 12 defects, r²SCAN's added resistivity is within 40% for nine. For three shallow dopants it's about two to four times smaller than theirs, which we haven't explained."}, "results": {"r²SCAN": {"mean_conductivity_at_300_K_without_free_carriers_W_per_m_K": {"pure": 53.2, "1e17 per cm³": 53.2, "1e18 per cm³": 52.9, "1e19 per cm³": 50.3, "1e20 per cm³": 36.7, "1e21 per cm³": 16.0}, "defects_per_cm3_that_lower_it_by": {"a tenth": 2e+19, "half": 2.8e+20}, "with_1e20_defects_per_cm3": {"fall_at_300_K_percent": 31, "added_thermal_resistivity_at_300_K_m_K_per_kW": 8.5, "conductivity_at_300_K_with_part_of_the_scattering_W_per_m_K": {"the change of the bonds alone, as if the guest had no mass": 36.9}, "other_conductivities_W_per_m_K": {"across c, at 300 K": {"pure": 44.8, "with_defects": 31.7}, "along c, at 300 K": {"pure": 69.9, "with_defects": 46.6}, "at 200 K": {"pure": 94.8, "with_defects": 54.4}, "at 400 K": {"pure": 36.8, "with_defects": 28.0}, "at 600 K": {"pure": 22.9, "with_defects": 19.1}, "with boundaries that limit free paths to 20 nm, at 300 K": {"pure": 15.3, "with_defects": 12.0}, "with boundaries that limit free paths to 100 nm, at 300 K": {"pure": 28.5, "with_defects": 19.5}, "with boundaries that limit free paths to 1000 nm, at 300 K": {"pure": 43.2, "with_defects": 28.5}}, "below_which_half_of_the_heat_is_carried_by_relaxation_times_at_300_K": {"frequency_THz": {"pure": 4.1}, "free_path_nm": {"pure": 68}}, "mean_scattering_rates_of_phonons_at_300_K_per_ns": {"1.5 THz": {"by_the_defects": 0.95, "by_their_bonds_alone": 0.95, "in_the_pure_crystal": 12}, "2 THz": {"by_the_defects": 3.1, "by_their_bonds_alone": 3.1, "in_the_pure_crystal": 22}, "3 THz": {"by_the_defects": 19, "by_their_bonds_alone": 19, "in_the_pure_crystal": 47}, "4 THz": {"by_the_defects": 95, "by_their_bonds_alone": 93, "in_the_pure_crystal": 77}, "6 THz": {"by_the_defects": 120, "by_their_bonds_alone": 110, "in_the_pure_crystal": 200}, "8 THz": {"by_the_defects": 130, "by_their_bonds_alone": 130, "in_the_pure_crystal": 260}}}, "lowest_resonance": {"frequency_THz": 6.3}, "the_guest's_neighbours": [{"to": "4 O", "distance_Å": 1.49, "stretching_constant_eV_per_Å2": 10.0}], "principal_stiffnesses_against_moving_that_atom_alone_eV_per_Å2": {"B": [24.4, 32.7, 32.7]}}, "HSE06": {"mean_conductivity_at_300_K_without_free_carriers_W_per_m_K": {"pure": 51.7, "1e17 per cm³": 51.6, "1e18 per cm³": 51.4, "1e19 per cm³": 49.2, "1e20 per cm³": 36.8, "1e21 per cm³": 16.4}, "defects_per_cm3_that_lower_it_by": {"a tenth": 2.3e+19, "half": 3.2e+20}, "with_1e20_defects_per_cm3": {"fall_at_300_K_percent": 29, "added_thermal_resistivity_at_300_K_m_K_per_kW": 7.8, "conductivity_at_300_K_with_part_of_the_scattering_W_per_m_K": {"the change of the bonds alone, as if the guest had no mass": 36.9}, "other_conductivities_W_per_m_K": {"across c, at 300 K": {"pure": 43.1, "with_defects": 31.6}, "along c, at 300 K": {"pure": 68.7, "with_defects": 47.2}, "at 200 K": {"pure": 91.6, "with_defects": 54.8}, "at 400 K": {"pure": 35.8, "with_defects": 27.9}, "at 600 K": {"pure": 22.4, "with_defects": 19.1}, "with boundaries that limit free paths to 20 nm, at 300 K": {"pure": 15.3, "with_defects": 12.1}, "with boundaries that limit free paths to 100 nm, at 300 K": {"pure": 27.9, "with_defects": 19.8}, "with boundaries that limit free paths to 1000 nm, at 300 K": {"pure": 42.1, "with_defects": 28.9}}, "below_which_half_of_the_heat_is_carried_by_relaxation_times_at_300_K": {"frequency_THz": {"pure": 4.1}, "free_path_nm": {"pure": 66}}, "mean_scattering_rates_of_phonons_at_300_K_per_ns": {"1.5 THz": {"by_the_defects": 0.82, "by_their_bonds_alone": 0.82, "in_the_pure_crystal": 13}, "2 THz": {"by_the_defects": 2.7, "by_their_bonds_alone": 2.7, "in_the_pure_crystal": 22}, "3 THz": {"by_the_defects": 17, "by_their_bonds_alone": 17, "in_the_pure_crystal": 49}, "4 THz": {"by_the_defects": 80, "by_their_bonds_alone": 78, "in_the_pure_crystal": 82}, "6 THz": {"by_the_defects": 110, "by_their_bonds_alone": 110, "in_the_pure_crystal": 220}, "8 THz": {"by_the_defects": 130, "by_their_bonds_alone": 120, "in_the_pure_crystal": 270}}}, "lowest_resonance": {"frequency_THz": 6.2}, "the_guest's_neighbours": [{"to": "4 O", "distance_Å": 1.48, "stretching_constant_eV_per_Å2": 10.6}], "principal_stiffnesses_against_moving_that_atom_alone_eV_per_Å2": {"B": [25.7, 34.5, 34.5]}}, "PBEsol": {"mean_conductivity_at_300_K_without_free_carriers_W_per_m_K": {"pure": 44.9, "1e17 per cm³": 44.8, "1e18 per cm³": 44.6, "1e19 per cm³": 42.9, "1e20 per cm³": 32.5, "1e21 per cm³": 14.8}, "defects_per_cm3_that_lower_it_by": {"a tenth": 2.5e+19, "half": 3.5e+20}, "with_1e20_defects_per_cm3": {"fall_at_300_K_percent": 28, "added_thermal_resistivity_at_300_K_m_K_per_kW": 8.5, "conductivity_at_300_K_with_part_of_the_scattering_W_per_m_K": {"the change of the bonds alone, as if the guest had no mass": 32.7}, "other_conductivities_W_per_m_K": {"across c, at 300 K": {"pure": 37.7, "with_defects": 27.9}, "along c, at 300 K": {"pure": 59.1, "with_defects": 41.8}, "at 200 K": {"pure": 78.8, "with_defects": 48.4}, "at 400 K": {"pure": 31.2, "with_defects": 24.6}, "at 600 K": {"pure": 19.5, "with_defects": 16.7}, "with boundaries that limit free paths to 20 nm, at 300 K": {"pure": 13.9, "with_defects": 11.1}, "with boundaries that limit free paths to 100 nm, at 300 K": {"pure": 25.1, "with_defects": 18.1}, "with boundaries that limit free paths to 1000 nm, at 300 K": {"pure": 37.1, "with_defects": 25.9}}, "below_which_half_of_the_heat_is_carried_by_relaxation_times_at_300_K": {"frequency_THz": {"pure": 4.0}, "free_path_nm": {"pure": 59}}, "mean_scattering_rates_of_phonons_at_300_K_per_ns": {"1.5 THz": {"by_the_defects": 1.1, "by_their_bonds_alone": 1.0, "in_the_pure_crystal": 17}, "2 THz": {"by_the_defects": 3.2, "by_their_bonds_alone": 3.2, "in_the_pure_crystal": 29}, "3 THz": {"by_the_defects": 19, "by_their_bonds_alone": 19, "in_the_pure_crystal": 55}, "4 THz": {"by_the_defects": 90, "by_their_bonds_alone": 88, "in_the_pure_crystal": 94}, "6 THz": {"by_the_defects": 110, "by_their_bonds_alone": 110, "in_the_pure_crystal": 220}, "8 THz": {"by_the_defects": 110, "by_their_bonds_alone": 110, "in_the_pure_crystal": 240}}}, "lowest_resonance": {"frequency_THz": 5.9}, "the_guest's_neighbours": [{"to": "4 O", "distance_Å": 1.49, "stretching_constant_eV_per_Å2": 10.0}], "principal_stiffnesses_against_moving_that_atom_alone_eV_per_Å2": {"B": [23.5, 31.6, 31.6]}}}, "agreement": "At 300 K, 1e20 of these defects per cm³ lower the mean conductivity by 31% in r²SCAN, 29% in HSE06 and 28% in PBEsol. So the methods agree closely on the added resistivity, whose largest value is 1.08 times the smallest. The lowest resonance is at 6.3 THz in r²SCAN, 6.2 THz in HSE06 and 5.9 THz in PBEsol.", "structure": {"host": {"cell_in_Å": {"r²SCAN": {"a": 4.421, "c": 2.888}, "HSE06": {"a": 4.417, "c": 2.879}, "PBEsol": {"a": 4.449, "c": 2.909}}, "sites_in_r²SCAN": [["Ge", "2a", 0.0, 0.0, 0.0], ["O", "4f", 0.3057, 0.3057, 0.0]], "starting_structure": "a measured one from the Crystallography Open Database"}, "the_guest's_place_in_r²SCAN_as_fractions_of_the_cell": [0.5, 0.0, 0.25], "nearby_atoms_in_r²SCAN_in_Å_from_the_guest_with_x_along_a_and_y_in_the_plane_of_a_and_b": [["B", 0.0, 0.0, 0.0], ["O", -0.73, 1.1, -0.67], ["O", 1.1, 0.73, 0.67], ["O", 0.73, -1.1, -0.67], ["O", -1.1, -0.73, 0.67], ["Ge", -2.41, -0.01, -0.8], ["Ge", -0.01, 2.41, 0.8], ["Ge", 0.01, -2.41, 0.8], ["Ge", 2.41, 0.01, -0.8], ["O", -0.87, 1.41, 2.17], ["O", 0.87, -1.41, 2.17], ["O", -1.41, -0.87, -2.17], ["O", 1.41, 0.87, -2.17], ["Ge", -2.22, 0.06, 2.21], ["Ge", 2.22, -0.06, 2.21], ["Ge", -0.06, -2.22, -2.21], ["Ge", 0.06, 2.22, -2.21], ["O", 0.85, 3.03, -0.71], ["O", -0.85, -3.03, -0.71], ["O", -3.03, 0.85, 0.71], ["O", 3.03, -0.85, 0.71]]}, "notes": {"on all the methods": ["These values are for this defect alone, spread at random, with no clusters or precipitates. The higher concentrations may be far more than the crystal can dissolve.", "A charged defect comes with free carriers or with other defects that balance its charge, and their own scattering is left out, as is any heat that carriers conduct. For a shallow dopant, the free carriers can scatter more than the dopant does.", "The charge's pull on the ions is included only within the supercell. In 16 tests in r²SCAN, carrying it on to 11 Å by Coulomb's law typically raised the added resistivity by about 10% (from −4 to +21%), so it's probably a little low here, unless other charges screen that pull. The rates at the lowest frequencies typically rose by half, and at most nearly threefold, while some others fell. In 56 more tests it moved the lowest resonance by over 10% in about a tenth, and at most by a factor of two.", "Spin–orbit coupling is left out.", "In r²SCAN, the added resistivity at 1e20 per cm³ changes by 1.6% without the finest mesh of wavevectors, by relaxation times, and by 1.1% if the second neighbours' own force constants come from the strain alone.", "The pure crystal's own force constants and scattering rates were calculated once beforehand, in 280 core-hours, which the runs below leave out.", "VASP prints its BRMIX warning once in a charged cell's first, rough run, since that starts from neutral atoms' density. That one is harmless."]}, "run_times": ["r²SCAN relaxation in VASP (73 atoms): 501 s on 16 vCPUs (AMD EPYC).", "r²SCAN force constants in VASP (73 atoms): 1,540 s on 16 vCPUs (AMD EPYC).", "the change in the force constants, and the supercell's stability, 4 runs: 2 s each on 4 vCPUs (AMD EPYC, Intel Xeon).", "r²SCAN relaxation in VASP (193 atoms): 1,188 s on 32 vCPUs (AMD EPYC).", "r²SCAN force constants in VASP, 3 runs (193 atoms): 1,086 to 2,054 s each on 32 vCPUs (AMD EPYC, Intel Xeon).", "the T-matrix, and the Boltzmann equation in phono3py, 3 runs: 211 to 311 s each on 16 vCPUs (AMD EPYC, Intel Xeon).", "the scattering's phase shifts, for any resonances, 3 runs: 66 to 74 s each on 16 vCPUs (AMD EPYC).", "HSE06 relaxation in VASP (73 atoms): 906 s on 16 vCPUs (Intel Xeon).", "HSE06 force constants in VASP (73 atoms): 4,226 s on 16 vCPUs (Intel Xeon).", "PBEsol relaxation in VASP (73 atoms): 512 s on 16 vCPUs (Intel Xeon).", "PBEsol force constants in VASP (73 atoms): 294 s on 16 vCPUs (Intel Xeon)."]}